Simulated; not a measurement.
{"formula": "Ag4IBrCl2", "space_group": "I-4", "property": "refractive index and optical absorption", "method": {"name": "r²SCAN+rVV10 by independent particles, moved to HSE06's gap, without excitons, local fields, phonons or spin–orbit coupling", "program": "dft", "known_error": "In our tests on 54 crystals with direct gaps over 1.2 eV, it missed the refractive index measured below the gap by 3% on average, while Abbe numbers were about a quarter too high, and absorption near the edge was often only half the measured."}, "notes": ["If p, d or f levels of I form a band edge, spin–orbit coupling mixes them, which can shrink the spread between polarisations.", "The onsets share the error of HSE06's gap. In our tests on 80 compounds of Cu or Ag, HSE06 missed the measured gap by 0.35 eV on average, and was usually too narrow.", "The remaining notes are on the crystal's structure and ground state.", "r²SCAN+rVV10 puts Cu's and Ag's filled d levels too high, so such a compound's gap is typically 1 to 2 eV too narrow, and can close."], "caution": "Some of these results are doubtful; see the notes after them.", "structure": {"cell": {"a": 6.012, "c": 12.779}, "sites": [["Ag", "8g", 0.2253, 0.2419, 0.6284], ["I", "2a", 0, 0, 0], ["Br", "2c", 0, 0.5, 0.25], ["Cl", "2b", 0, 0, 0.5], ["Cl", "2d", 0, 0.5, 0.75]], "relaxed_in": "r²SCAN+rVV10", "starting_structure": "a calculated one from the Open Quantum Materials Database"}, "values": {"refractive_index_at_long_wavelengths": 1.98, "electronic_permittivity": 3.94, "refractive_index_at_589_nm": 2.08, "refractive_index_at_589_nm_by_polarisation": {"across c": 2.07, "along c": 2.1}, "birefringence_at_long_wavelengths": 0.027, "birefringence_at_589_nm": 0.027, "abbe_number": null, "onset_of_direct_absorption_at_1_per_μm_eV": 2.52, "onset_above_band_gap_eV": 0.03, "onset_of_direct_absorption_at_10_per_μm_eV": 4.38, "direct_absorption_at_589_nm_per_μm": 0, "efficiency_of_an_ideal_solar_cell_0.5_μm_thick_by_direct_absorption_percent": 11.8}, "ground_state": {"method": "r²SCAN+rVV10", "program": "dft", "energy_above_hull_meV_per_atom": 71, "magnetic_order": "none"}, "notes_on_the_results": {"notes": ["Every transition is moved up by 0.97 eV, which makes the least direct gap 2.49 eV, as in HSE06. That is also its band gap.", "The transition across r²SCAN+rVV10's least direct gap, at Γ, is allowed: its Kane energy 2|p|²/m is 2.12 eV, as a mean over polarisations (3.2 across c and 0.00 along c). That is summed over the 2 transitions within about 0.03 eV of the lowest. Another strong transition lies only 0.09 eV higher, and isn't counted.", "Some polarisation reaches 1 per μm at 2.51 eV, and at 2.59 eV all of them do, a spread of 0.09 eV. By axis, it is first reached at 2.51 eV across c and 2.59 eV along c.", "Up to 9 eV, the mean ε₂, smoothed by 0.1 eV, has peaks of 2.1 at 5.4 eV and 6.7 at 8.1 eV.", "The mean index rises by 0.1595 from 656 to 486 nm, for an Abbe number of 6.8, which doesn't count, since the crystal absorbs at or near those wavelengths.", "Sunlight (AM1.5G) offers 6.3 mA/cm² above the band gap of 2.49 eV, of which a film 500 nm thick on a mirror, with no reflection at its front, absorbs 5.8. With only the radiative loss of a perfect absorber with that gap, a film's efficiency would be 11.8%.", "Spin–orbit coupling, which is left out, narrows the least direct gap by 0.10 eV, and may move the onsets by as much."]}, "run_times": {"this_property": ["HSE06 single point (8 atoms, 4×4×4 k-mesh): 26 s on 16 vCPUs (Intel Xeon).", "r²SCAN+rVV10 single point with independent-particle optics (8 atoms, 75 k-points, 99 bands, k·p interpolation between the k-points): 51 s on 4 vCPUs (Intel Xeon).", "r²SCAN+rVV10 single point with independent-particle optics (8 atoms, 75 k-points, 1 k-point for the optics, 16 empty bands): 47 s on 4 vCPUs (Intel Xeon).", "Together these used 13 vCPU-minutes."]}}